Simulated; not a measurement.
{"material": "amorphous Si₀.₈Ca₀.₂O₁.₈ on 4H-SiC", "family": "amorphous insulators on GaN and silicon carbide", "design": {"channel": "4H-SiC", "host": "Si", "guest": "Ca", "share": 0.2, "nitrogen": 0}, "what": "one periodic stack of amorphous Si₀.₈Ca₀.₂O₁.₈ and 4H-SiC(0001), with two interfaces", "formula": "Ca8C120H24O84Si152", "method": "Quenched from the melt with the learned potential PET-MAD, and partly relaxed in r²SCAN with the channel's inner planes held. The barriers use this stack's line-up, HSE06 edges for the channel, and dielectric-dependent PBE0 edges for the vibrating glass. The channel is two mirrored halves, whose backs are capped with hydrogen and face each other across a gap.", "check_against_measurements": {"summary": "Barriers for holes were compared with 18 photoemission values from three groups, mostly of simple oxides on GaN. A change of insulator within one group's values was 0.63 eV off, against 1.03 eV for predicting no change, but among the metal oxides alone it was hardly better than predicting no change. Barriers for electrons failed the same check (1.6 eV off, no better than no change), and oxynitrides, the interface's own dipole and the other properties are unchecked.", "properties": {"barrier for holes": {"bar": "missed, with an error in a change of 0.63 eV, where 0.5 was allowed and predicting no change gives 1.03", "least_change_taken_as_resolved": "0.65 eV"}}, "failed": {"barrier for electrons": "an error in a change of 1.63 eV, against a bar of 0.50 and 1.60 for predicting no change"}}, "known_limit": "Against 12 measured cases on GaN and SiC, ten of this method's conduction edges were within about 0.8 eV, as often high as low. MgO's was about 3 eV too low, and that of an oxide of Al and Ti 1.5 eV too high. So a change in the barrier for electrons between insulators was no better than predicting none.", "caveats": ["By our own rule, a cell is partly crystallised if its cations' strongest Bragg peak is over half a perfect crystal's. Glassy ones have 0.15 to 0.4 of it, and some lie between.", "The hybrid's gaps of these glasses can miss those of real films by about 2 eV either way. Silica's is 9.9 eV against a measured 8.9 (Afanas'ev and Stesmans, 2000), and MgO's barriers on GaN are 2.3 eV for holes and 0.1 for electrons, against a measured 1.2 and 2.8 (Supardan and colleagues, 2019)."], "against_photoemission": "This very pair wasn't compared. In the check's SiO₂ on 4H-SiC, the insulator's conduction edge over the channel's valence edge is 0.13 eV above one group's measured value, and the barrier for holes is 0.88 eV above one group's measured value. This design may miss by another amount.", "quench_ps": 13.8, "partly_crystallised": false, "strongest_bragg_peak_of_the_cations": 0.202, "barriers_ev": {"electrons": 2.823, "holes": 2.41}, "r2scan_gap_at_one_k_point_ev": 1.977, "largest_force_left_ev_angstrom": 0.052, "structure_from_learned_potential": {"lattice_angstrom": [[9.228, 5.328, 0.0], [-9.228, 5.328, 0.0], [0.0, 0.0, 48.025]], "sites_fractional": [["Si", 0.0036, 0.5008, 0.5695], ["Si", 0.1728, 0.834, 0.5701], ["Si", 0.9997, 0.9994, 0.5702], ["Si", 0.1651, 0.3328, 0.5722], ["Si", 0.336, 0.6672, 0.572], ["Si", 0.33, 0.1645, 0.5724], ["Si", 0.5011, 0.5, 0.5728], ["Si", 0.6639, 0.8359, 0.5716], ["Si", 0.5022, 0.9995, 0.571], ["Si", 0.6704, 0.3343, 0.5683], ["Si", 0.8375, 0.6704, 0.5703], ["Si", 0.8346, 0.1687, 0.569], ["C", 0.1684, 0.6663, 0.5576], ["C", 0.335, 0.0014, 0.5577], ["C", 0.1654, 0.1661, 0.5582], ["C", 0.335, 0.4986, 0.5587], ["C", 0.5003, 0.8328, 0.5574], ["C", 0.5005, 0.3331, 0.5589], ["C", 0.6678, 0.6684, 0.5591], ["C", 0.833, 0.9999, 0.5581], ["C", 0.6681, 0.1673, 0.5563], ["C", 0.8367, 0.5038, 0.5573], ["C", 0.0038, 0.8348, 0.5575], ["C", 0.0016, 0.3347, 0.5567], ["Si", 0.1672, 0.6665, 0.5182], ["Si", 0.3335, 0.0004, 0.5185], ["Si", 0.1665, 0.1666, 0.5187], ["Si", 0.3339, 0.4997, 0.5191], ["Si", 0.5, 0.8329, 0.5185], ["Si", 0.4993, 0.3331, 0.5187], ["Si", 0.666, 0.6668, 0.5188], ["Si", 0.8329, 0.9999, 0.5183], ["Si", 0.6665, 0.1664, 0.5177], ["Si", 0.8341, 0.5009, 0.5178], ["Si", 0.001, 0.8338, 0.5181], ["Si", 0.0007, 0.3338, 0.5179], ["C", 0.1667, 0.5, 0.5052], ["C", 0.3333, 0.8333, 0.5052], ["C", 0.1667, 1.0, 0.5052], ["C", 0.3333, 0.3333, 0.5052], ["C", 0.5, 0.6667, 0.5052], ["C", 0.5, 0.1667, 0.5052], ["C", 0.6667, 0.5, 0.5052], ["C", 0.8333, 0.8333, 0.5052], ["C", 0.6667, 1.0, 0.5052], ["C", 0.8333, 0.3333, 0.5052], ["C", 0.0, 0.6667, 0.5052], ["C", 0.0, 0.1667, 0.5052], ["Si", 0.1667, 0.5, 0.4658], ["Si", 0.3333, 0.8333, 0.4658], ["Si", 0.1667, 1.0, 0.4658], ["Si", 0.3333, 0.3333, 0.4658], ["Si", 0.5, 0.6667, 0.4658], ["Si", 0.5, 0.1667, 0.4658], ["Si", 0.6667, 0.5, 0.4658], ["Si", 0.8333, 0.8333, 0.4658], ["Si", 0.6667, 1.0, 0.4658], ["Si", 0.8333, 0.3333, 0.4658], ["Si", 0.0, 0.6667, 0.4658], ["Si", 0.0, 0.1667, 0.4658], ["C", 0.1667, 0.6667, 0.4526], ["C", 0.3333, 0.0, 0.4526], ["C", 0.1667, 0.1667, 0.4526], ["C", 0.3333, 0.5, 0.4526], ["C", 0.5, 0.8333, 0.4526], ["C", 0.5, 0.3333, 0.4526], ["C", 0.6667, 0.6667, 0.4526], ["C", 0.8333, 0.0, 0.4526], ["C", 0.6667, 0.1667, 0.4526], ["C", 0.8333, 0.5, 0.4526], ["C", 0.0, 0.8333, 0.4526], ["C", 0.0, 0.3333, 0.4526], ["Si", 0.1667, 0.6667, 0.4133], ["Si", 0.3333, 0.0, 0.4133], ["Si", 0.1667, 0.1667, 0.4133], ["Si", 0.3333, 0.5, 0.4133], ["Si", 0.5, 0.8333, 0.4133], ["Si", 0.5, 0.3333, 0.4133], ["Si", 0.6667, 0.6667, 0.4133], ["Si", 0.8333, 0.0, 0.4133], ["Si", 0.6667, 0.1667, 0.4133], ["Si", 0.8333, 0.5, 0.4133], ["Si", 0.0, 0.8333, 0.4133], ["Si", 0.0, 0.3333, 0.4133], ["C", 1.0, 0.5, 0.4003], ["C", 0.1667, 0.8333, 0.4003], ["C", 0.0, 0.0, 0.4003], ["C", 0.1667, 0.3333, 0.4003], ["C", 0.3333, 0.6667, 0.4003], ["C", 0.3333, 0.1667, 0.4003], ["C", 0.5, 0.5, 0.4003], ["C", 0.6667, 0.8333, 0.4003], ["C", 0.5, 1.0, 0.4003], ["C", 0.6667, 0.3333, 0.4003], ["C", 0.8333, 0.6667, 0.4003], ["C", 0.8333, 0.1667, 0.4003], ["Si", 1.0, 0.5, 0.3609], ["Si", 0.1667, 0.8333, 0.3609], ["Si", 0.0, 0.0, 0.3609], ["Si", 0.1667, 0.3333, 0.3609], ["Si", 0.3333, 0.6667, 0.3609], ["Si", 0.3333, 0.1667, 0.3609], ["Si", 0.5, 0.5, 0.3609], ["Si", 0.6667, 0.8333, 0.3609], ["Si", 0.5, 1.0, 0.3609], ["Si", 0.6667, 0.3333, 0.3609], ["Si", 0.8333, 0.6667, 0.3609], ["Si", 0.8333, 0.1667, 0.3609], ["C", 0.1667, 0.6667, 0.3478], ["C", 0.3333, 0.0, 0.3478], ["C", 0.1667, 0.1667, 0.3478], ["C", 0.3333, 0.5, 0.3478], ["C", 0.5, 0.8333, 0.3478], ["C", 0.5, 0.3333, 0.3478], ["C", 0.6667, 0.6667, 0.3478], ["C", 0.8333, 0.0, 0.3478], ["C", 0.6667, 0.1667, 0.3478], ["C", 0.8333, 0.5, 0.3478], ["C", 0.0, 0.8333, 0.3478], ["C", 0.0, 0.3333, 0.3478], ["H", 0.1667, 0.6667, 0.3255], ["H", 0.3333, 0.0, 0.3255], ["H", 0.1667, 0.1667, 0.3255], ["H", 0.3333, 0.5, 0.3255], ["H", 0.5, 0.8333, 0.3255], ["H", 0.5, 0.3333, 0.3255], ["H", 0.6667, 0.6667, 0.3255], ["H", 0.8333, 0.0, 0.3255], ["H", 0.6667, 0.1667, 0.3255], ["H", 0.8333, 0.5, 0.3255], ["H", 0.0, 0.8333, 0.3255], ["H", 0.0, 0.3333, 0.3255], ["Si", 0.9972, 0.5092, 0.0015], ["Si", 0.1709, 0.8403, 0.9999], ["Si", 0.9972, 0.0042, 0.998], ["Si", 0.1682, 0.3378, 0.0021], ["Si", 0.328, 0.6647, 0.0028], ["Si", 0.3341, 0.1715, 0.9994], ["Si", 0.5011, 0.5036, 0.0012], ["Si", 0.6594, 0.8291, 0.9987], ["Si", 0.4976, 0.9971, 0.9999], ["Si", 0.6697, 0.3422, 0.9991], ["Si", 0.8338, 0.6711, 0.002], ["Si", 0.8422, 0.1823, 0.9978], ["C", 0.1648, 0.6722, 0.014], ["C", 0.3357, 0.0056, 0.013], ["C", 0.1652, 0.1674, 0.0126], ["C", 0.3348, 0.5014, 0.0145], ["C", 0.4983, 0.8327, 0.0136], ["C", 0.5009, 0.3361, 0.0125], ["C", 0.6673, 0.6707, 0.0138], ["C", 0.8296, 0.0041, 0.0102], ["C", 0.6679, 0.1706, 0.0102], ["C", 0.8312, 0.5035, 0.0149], ["C", 0.0024, 0.8401, 0.012], ["C", 0.0025, 0.3423, 0.0138], ["Si", 0.166, 0.6677, 0.053], ["Si", 0.3337, 0.0011, 0.0524], ["Si", 0.1661, 0.1659, 0.0523], ["Si", 0.3337, 0.5, 0.0533], ["Si", 0.5003, 0.8334, 0.0527], ["Si", 0.5004, 0.3336, 0.0523], ["Si", 0.6667, 0.6675, 0.0528], ["Si", 0.8325, 0.0009, 0.0513], ["Si", 0.6672, 0.1675, 0.0515], ["Si", 0.8326, 0.5002, 0.0533], ["Si", 0.0008, 0.8351, 0.0521], ["Si", 1.0, 0.3347, 0.0528], ["C", 0.1667, 0.5, 0.0654], ["C", 0.3333, 0.8333, 0.0654], ["C", 0.1667, 1.0, 0.0654], ["C", 0.3333, 0.3333, 0.0654], ["C", 0.5, 0.6667, 0.0654], ["C", 0.5, 0.1667, 0.0654], ["C", 0.6667, 0.5, 0.0654], ["C", 0.8333, 0.8333, 0.0654], ["C", 0.6667, 1.0, 0.0654], ["C", 0.8333, 0.3333, 0.0654], ["C", 0.0, 0.6667, 0.0654], ["C", 0.0, 0.1667, 0.0654], ["Si", 0.1667, 0.5, 0.1049], ["Si", 0.3333, 0.8333, 0.1049], ["Si", 0.1667, 1.0, 0.1049], ["Si", 0.3333, 0.3333, 0.1049], ["Si", 0.5, 0.6667, 0.1049], ["Si", 0.5, 0.1667, 0.1049], ["Si", 0.6667, 0.5, 0.1049], ["Si", 0.8333, 0.8333, 0.1049], ["Si", 0.6667, 1.0, 0.1049], ["Si", 0.8333, 0.3333, 0.1049], ["Si", 0.0, 0.6667, 0.1049], ["Si", 0.0, 0.1667, 0.1049], ["C", 0.1667, 0.6667, 0.118], ["C", 0.3333, 0.0, 0.118], ["C", 0.1667, 0.1667, 0.118], ["C", 0.3333, 0.5, 0.118], ["C", 0.5, 0.8333, 0.118], ["C", 0.5, 0.3333, 0.118], ["C", 0.6667, 0.6667, 0.118], ["C", 0.8333, 0.0, 0.118], ["C", 0.6667, 0.1667, 0.118], ["C", 0.8333, 0.5, 0.118], ["C", 0.0, 0.8333, 0.118], ["C", 0.0, 0.3333, 0.118], ["Si", 0.1667, 0.6667, 0.1573], ["Si", 0.3333, 0.0, 0.1573], ["Si", 0.1667, 0.1667, 0.1573], ["Si", 0.3333, 0.5, 0.1573], ["Si", 0.5, 0.8333, 0.1573], ["Si", 0.5, 0.3333, 0.1573], ["Si", 0.6667, 0.6667, 0.1573], ["Si", 0.8333, 0.0, 0.1573], ["Si", 0.6667, 0.1667, 0.1573], ["Si", 0.8333, 0.5, 0.1573], ["Si", 0.0, 0.8333, 0.1573], ["Si", 0.0, 0.3333, 0.1573], ["C", 1.0, 0.5, 0.1703], ["C", 0.1667, 0.8333, 0.1703], ["C", 0.0, 0.0, 0.1703], ["C", 0.1667, 0.3333, 0.1703], ["C", 0.3333, 0.6667, 0.1703], ["C", 0.3333, 0.1667, 0.1703], ["C", 0.5, 0.5, 0.1703], ["C", 0.6667, 0.8333, 0.1703], ["C", 0.5, 1.0, 0.1703], ["C", 0.6667, 0.3333, 0.1703], ["C", 0.8333, 0.6667, 0.1703], ["C", 0.8333, 0.1667, 0.1703], ["Si", 1.0, 0.5, 0.2097], ["Si", 0.1667, 0.8333, 0.2097], ["Si", 0.0, 0.0, 0.2097], ["Si", 0.1667, 0.3333, 0.2097], ["Si", 0.3333, 0.6667, 0.2097], ["Si", 0.3333, 0.1667, 0.2097], ["Si", 0.5, 0.5, 0.2097], ["Si", 0.6667, 0.8333, 0.2097], ["Si", 0.5, 1.0, 0.2097], ["Si", 0.6667, 0.3333, 0.2097], ["Si", 0.8333, 0.6667, 0.2097], ["Si", 0.8333, 0.1667, 0.2097], ["C", 0.1667, 0.6667, 0.2228], ["C", 0.3333, 0.0, 0.2228], ["C", 0.1667, 0.1667, 0.2228], ["C", 0.3333, 0.5, 0.2228], ["C", 0.5, 0.8333, 0.2228], ["C", 0.5, 0.3333, 0.2228], ["C", 0.6667, 0.6667, 0.2228], ["C", 0.8333, 0.0, 0.2228], ["C", 0.6667, 0.1667, 0.2228], ["C", 0.8333, 0.5, 0.2228], ["C", 0.0, 0.8333, 0.2228], ["C", 0.0, 0.3333, 0.2228], ["H", 0.1667, 0.6667, 0.2451], ["H", 0.3333, 0.0, 0.2451], ["H", 0.1667, 0.1667, 0.2451], ["H", 0.3333, 0.5, 0.2451], ["H", 0.5, 0.8333, 0.2451], ["H", 0.5, 0.3333, 0.2451], ["H", 0.6667, 0.6667, 0.2451], ["H", 0.8333, 0.0, 0.2451], ["H", 0.6667, 0.1667, 0.2451], ["H", 0.8333, 0.5, 0.2451], ["H", 0.0, 0.8333, 0.2451], ["H", 0.0, 0.3333, 0.2451], ["O", 0.9702, 0.2633, 0.7858], ["O", 0.9858, 0.4793, 0.6048], ["Si", 0.8839, 0.3021, 0.8079], ["O", 0.5046, 0.7964, 0.7895], ["O", 0.7988, 0.8138, 0.647], ["Si", 0.786, 0.8339, 0.7346], ["Si", 0.3758, 0.7482, 0.8124], ["O", 0.1196, 0.4743, 0.9301], ["O", 0.3266, 0.9664, 0.6517], ["O", 0.6621, 0.6689, 0.7279], ["Si", 0.0065, 0.0489, 0.9307], ["O", 0.8135, 0.3154, 0.6476], ["O", 0.7552, 0.9714, 0.8125], ["O", 0.6352, 0.4654, 0.8825], ["Si", 0.8438, 0.3402, 0.6807], ["Si", 0.8409, 0.8987, 0.8787], ["Ca", 0.159, 0.1766, 0.6387], ["Si", 0.1232, 0.6297, 0.6865], ["O", 0.8835, 0.233, 0.9645], ["O", 0.3221, 0.1625, 0.6061], ["O", 0.5114, 0.005, 0.6038], ["O", 0.3053, 0.646, 0.9697], ["O", 0.725, 0.2453, 0.7947], ["O", 0.3371, 0.1792, 0.9654], ["O", 0.5204, 0.6728, 0.6483], ["O", 0.2255, 0.824, 0.8703], ["Si", 0.2757, 0.6139, 0.9369], ["O", 0.014, 0.456, 0.6844], ["Si", 0.7475, 0.6035, 0.9002], ["O", 0.455, 0.8136, 0.7302], ["O", 0.0734, 0.7091, 0.7096], ["O", 0.7965, 0.1857, 0.6951], ["Si", 0.9157, 0.8323, 0.6238], ["O", 0.0829, 0.7616, 0.8202], ["Si", 0.521, 0.5137, 0.7351], ["O", 0.9853, 0.9802, 0.6051], ["O", 0.8439, 0.5532, 0.9198], ["O", 0.6965, 0.3765, 0.9651], ["O", 0.6681, 0.8482, 0.6059], ["O", 0.4226, 0.2956, 0.9144], ["O", 0.3274, 0.4019, 0.651], ["Si", 0.1226, 0.7109, 0.7435], ["O", 0.602, 0.4753, 0.6576], ["Si", 0.039, 0.3182, 0.9467], ["Ca", 0.4298, 0.826, 0.872], ["Si", 0.8054, 0.0454, 0.6822], ["O", 0.2222, 0.6447, 0.7971], ["O", 0.2823, 0.6481, 0.6902], ["O", 0.1924, 0.8509, 0.9657], ["O", 0.6718, 0.9576, 0.6595], ["O", 0.4394, 0.2727, 0.8126], ["Si", 0.1829, 0.8368, 0.6373], ["O", 0.8544, 0.6883, 0.6049], ["O", 0.7808, 0.9434, 0.7097], ["Si", 0.3717, 0.1919, 0.8407], ["Si", 0.4784, 0.3218, 0.8823], ["O", 0.673, 0.6888, 0.8059], ["O", 0.3793, 0.0366, 0.9255], ["O", 0.5083, 0.4508, 0.7653], ["O", 0.943, 0.8563, 0.7337], ["Si", 0.5928, 0.3815, 0.6847], ["O", 0.1655, 0.3386, 0.9683], ["O", 0.0097, 0.646, 0.769], ["O", 0.8343, 0.6619, 0.968], ["O", 0.7538, 0.4119, 0.693], ["Si", 0.5567, 0.644, 0.9454], ["Si", 0.0618, 0.6278, 0.8008], ["Ca", 0.461, 0.4989, 0.812], ["Si", 0.2187, 0.8733, 0.8397], ["O", 0.3616, 0.323, 0.8599], ["O", 0.1484, 0.3255, 0.6054], ["O", 0.699, 0.3401, 0.6029], ["O", 0.2571, 0.8712, 0.7509], ["O", 0.0488, 0.8645, 0.6452], ["O", 0.4044, 0.6681, 0.8378], ["O", 0.3315, 0.6675, 0.6049], ["Si", 0.3249, 0.1501, 0.9319], ["O", 0.9543, 0.4757, 0.8154], ["O", 0.5026, 0.5105, 0.9673], ["O", 0.1591, 0.0665, 0.922], ["O", 0.1878, 0.6014, 0.7398], ["O", 0.8678, 0.2136, 0.8389], ["O", 0.4174, 0.6105, 0.9259], ["Si", 0.3352, 0.9015, 0.9457], ["O", 0.978, 0.5234, 0.9674], ["O", 0.376, 0.975, 0.7043], ["O", 0.3714, 0.8903, 0.8249], ["O", 0.7104, 0.935, 0.8682], ["Ca", 0.0042, 0.9251, 0.6913], ["O", 0.5147, 0.5015, 0.6071], ["Si", 0.4866, 0.5083, 0.6405], ["O", 0.9863, 0.007, 0.9639], ["Ca", 0.2052, 0.5126, 0.6352], ["O", 0.9498, 0.0133, 0.8554], ["O", 0.5427, 0.0828, 0.7492], ["O", 0.5065, 0.2112, 0.6745], ["Ca", 0.5533, 0.2661, 0.7755], ["O", 0.4757, 0.9627, 0.9665], ["O", 0.5194, 0.3981, 0.7122], ["Si", 0.3507, 0.0636, 0.6808], ["Si", 0.655, 0.8273, 0.6393], ["O", 0.3024, 0.7681, 0.9249], ["O", 0.9601, 0.0956, 0.6691], ["O", 0.6691, 0.6501, 0.9233], ["Si", 0.3353, 0.6483, 0.7225], ["O", 0.1766, 0.8257, 0.6044], ["O", 0.3828, 0.5313, 0.7268], ["O", 0.8765, 0.936, 0.9116], ["O", 0.1337, 0.6861, 0.6542], ["Ca", 0.7767, 0.1261, 0.7606], ["Si", 0.6702, 0.8231, 0.794], ["Si", 0.8378, 0.526, 0.953], ["O", 0.8361, 0.1882, 0.6033], ["Ca", 0.5079, 0.1676, 0.6275], ["O", 0.629, 0.792, 0.9649], ["Si", 0.4163, 0.9436, 0.7352], ["Si", 0.8398, 0.3322, 0.6147], ["O", 0.2336, 0.0335, 0.8373], ["Si", 0.8252, 0.0469, 0.8417], ["O", 0.0156, 0.2014, 0.9236], ["O", 0.4798, 0.1871, 0.8661], ["O", 0.225, 0.0985, 0.6827], ["O", 0.8208, 0.7365, 0.8783], ["O", 0.7439, 0.8891, 0.763]]}, "structure_after_r2scan": {"lattice_angstrom": [[9.228, 5.328, 0.0], [-9.228, 5.328, 0.0], [0.0, 0.0, 48.025]], "sites_fractional": [["Si", 0.0015, 0.4976, 0.5694], ["Si", 0.1714, 0.831, 0.5702], ["Si", 0.9986, 0.9963, 0.5701], ["Si", 0.1638, 0.3299, 0.572], ["Si", 0.3347, 0.6649, 0.572], ["Si", 0.329, 0.1619, 0.5722], ["Si", 0.5004, 0.4971, 0.5725], ["Si", 0.6626, 0.8329, 0.5714], ["Si", 0.5014, 0.9978, 0.5708], ["Si", 0.6689, 0.3317, 0.5681], ["Si", 0.8364, 0.6676, 0.57], ["Si", 0.8333, 0.1662, 0.5687], ["C", 0.1669, 0.6638, 0.5577], ["C", 0.3335, 0.9987, 0.5577], ["C", 0.1643, 0.1636, 0.5582], ["C", 0.3343, 0.4966, 0.5588], ["C", 0.4994, 0.8308, 0.5574], ["C", 0.4994, 0.3308, 0.5587], ["C", 0.6669, 0.666, 0.559], ["C", 0.8321, 0.9975, 0.5582], ["C", 0.6671, 0.1653, 0.556], ["C", 0.8353, 0.5013, 0.5572], ["C", 0.0032, 0.8325, 0.5575], ["C", 0.0008, 0.3325, 0.5566], ["Si", 0.1668, 0.6659, 0.5183], ["Si", 0.3332, 0.9998, 0.5186], ["Si", 0.1663, 0.1661, 0.5187], ["Si", 0.3337, 0.4993, 0.5191], ["Si", 0.4998, 0.8325, 0.5185], ["Si", 0.4991, 0.3325, 0.5187], ["Si", 0.6659, 0.6664, 0.5188], ["Si", 0.8328, 0.9995, 0.5183], ["Si", 0.6663, 0.166, 0.5176], ["Si", 0.834, 0.5006, 0.5179], ["Si", 0.0011, 0.8335, 0.5181], ["Si", 0.0007, 0.3335, 0.5179], ["C", 0.1667, 0.5, 0.5052], ["C", 0.3333, 0.8333, 0.5052], ["C", 0.1667, 1.0, 0.5052], ["C", 0.3333, 0.3333, 0.5052], ["C", 0.5, 0.6667, 0.5052], ["C", 0.5, 0.1667, 0.5052], ["C", 0.6667, 0.5, 0.5052], ["C", 0.8333, 0.8333, 0.5052], ["C", 0.6667, 1.0, 0.5052], ["C", 0.8333, 0.3333, 0.5052], ["C", 0.0, 0.6667, 0.5052], ["C", 0.0, 0.1667, 0.5052], ["Si", 0.1667, 0.5, 0.4658], ["Si", 0.3333, 0.8333, 0.4658], ["Si", 0.1667, 1.0, 0.4658], ["Si", 0.3333, 0.3333, 0.4658], ["Si", 0.5, 0.6667, 0.4658], ["Si", 0.5, 0.1667, 0.4658], ["Si", 0.6667, 0.5, 0.4658], ["Si", 0.8333, 0.8333, 0.4658], ["Si", 0.6667, 1.0, 0.4658], ["Si", 0.8333, 0.3333, 0.4658], ["Si", 0.0, 0.6667, 0.4658], ["Si", 0.0, 0.1667, 0.4658], ["C", 0.1667, 0.6667, 0.4526], ["C", 0.3333, 0.0, 0.4526], ["C", 0.1667, 0.1667, 0.4526], ["C", 0.3333, 0.5, 0.4526], ["C", 0.5, 0.8333, 0.4526], ["C", 0.5, 0.3333, 0.4526], ["C", 0.6667, 0.6667, 0.4526], ["C", 0.8333, 0.0, 0.4526], ["C", 0.6667, 0.1667, 0.4526], ["C", 0.8333, 0.5, 0.4526], ["C", 0.0, 0.8333, 0.4526], ["C", 0.0, 0.3333, 0.4526], ["Si", 0.1667, 0.6667, 0.4133], ["Si", 0.3333, 0.0, 0.4133], ["Si", 0.1667, 0.1667, 0.4133], ["Si", 0.3333, 0.5, 0.4133], ["Si", 0.5, 0.8333, 0.4133], ["Si", 0.5, 0.3333, 0.4133], ["Si", 0.6667, 0.6667, 0.4133], ["Si", 0.8333, 0.0, 0.4133], ["Si", 0.6667, 0.1667, 0.4133], ["Si", 0.8333, 0.5, 0.4133], ["Si", 0.0, 0.8333, 0.4133], ["Si", 0.0, 0.3333, 0.4133], ["C", 1.0, 0.5, 0.4003], ["C", 0.1667, 0.8333, 0.4003], ["C", 0.0, 0.0, 0.4003], ["C", 0.1667, 0.3333, 0.4003], ["C", 0.3333, 0.6667, 0.4003], ["C", 0.3333, 0.1667, 0.4003], ["C", 0.5, 0.5, 0.4003], ["C", 0.6667, 0.8333, 0.4003], ["C", 0.5, 1.0, 0.4003], ["C", 0.6667, 0.3333, 0.4003], ["C", 0.8333, 0.6667, 0.4003], ["C", 0.8333, 0.1667, 0.4003], ["Si", 1.0, 0.5, 0.3609], ["Si", 0.1667, 0.8333, 0.3609], ["Si", 0.0, 0.0, 0.3609], ["Si", 0.1667, 0.3333, 0.3609], ["Si", 0.3333, 0.6667, 0.3609], ["Si", 0.3333, 0.1667, 0.3609], ["Si", 0.5, 0.5, 0.3609], ["Si", 0.6667, 0.8333, 0.3609], ["Si", 0.5, 1.0, 0.3609], ["Si", 0.6667, 0.3333, 0.3609], ["Si", 0.8333, 0.6667, 0.3609], ["Si", 0.8333, 0.1667, 0.3609], ["C", 0.1667, 0.6667, 0.3478], ["C", 0.3333, 0.0, 0.3478], ["C", 0.1667, 0.1667, 0.3478], ["C", 0.3333, 0.5, 0.3478], ["C", 0.5, 0.8333, 0.3478], ["C", 0.5, 0.3333, 0.3478], ["C", 0.6667, 0.6667, 0.3478], ["C", 0.8333, 0.0, 0.3478], ["C", 0.6667, 0.1667, 0.3478], ["C", 0.8333, 0.5, 0.3478], ["C", 0.0, 0.8333, 0.3478], ["C", 0.0, 0.3333, 0.3478], ["H", 0.1667, 0.6667, 0.3255], ["H", 0.3333, 0.0, 0.3255], ["H", 0.1667, 0.1667, 0.3255], ["H", 0.3333, 0.5, 0.3255], ["H", 0.5, 0.8333, 0.3255], ["H", 0.5, 0.3333, 0.3255], ["H", 0.6667, 0.6667, 0.3255], ["H", 0.8333, 0.0, 0.3255], ["H", 0.6667, 0.1667, 0.3255], ["H", 0.8333, 0.5, 0.3255], ["H", 0.0, 0.8333, 0.3255], ["H", 0.0, 0.3333, 0.3255], ["Si", 0.9967, 0.5064, 0.0014], ["Si", 0.1696, 0.8378, 0.9999], ["Si", 0.9976, 0.0022, 0.9977], ["Si", 0.1668, 0.3348, 0.0017], ["Si", 0.3273, 0.6622, 0.0027], ["Si", 0.3339, 0.1693, 0.9997], ["Si", 0.5, 0.5015, 0.0008], ["Si", 0.6592, 0.8269, 0.9982], ["Si", 0.496, 0.9948, 0.9997], ["Si", 0.6683, 0.339, 0.9993], ["Si", 0.8327, 0.6684, 0.0015], ["Si", 0.8405, 0.1795, 0.9979], ["C", 0.1644, 0.6701, 0.0139], ["C", 0.3347, 0.0034, 0.0131], ["C", 0.1649, 0.1656, 0.0125], ["C", 0.3335, 0.4989, 0.0143], ["C", 0.498, 0.8309, 0.0132], ["C", 0.5003, 0.3347, 0.0125], ["C", 0.6667, 0.6686, 0.0135], ["C", 0.8295, 0.002, 0.0098], ["C", 0.6664, 0.1677, 0.0103], ["C", 0.8308, 0.5016, 0.0148], ["C", 0.0011, 0.8377, 0.0118], ["C", 0.0019, 0.34, 0.0137], ["Si", 0.1658, 0.6672, 0.0529], ["Si", 0.3335, 0.0006, 0.0523], ["Si", 0.1661, 0.1656, 0.0521], ["Si", 0.3335, 0.4994, 0.0531], ["Si", 0.5002, 0.8329, 0.0524], ["Si", 0.5003, 0.3335, 0.0522], ["Si", 0.6665, 0.6671, 0.0526], ["Si", 0.8322, 0.0002, 0.0511], ["Si", 0.6667, 0.1668, 0.0514], ["Si", 0.8326, 0.4999, 0.0531], ["Si", 0.0006, 0.8346, 0.052], ["Si", 0.0001, 0.3345, 0.0527], ["C", 0.1667, 0.5, 0.0654], ["C", 0.3333, 0.8333, 0.0654], ["C", 0.1667, 1.0, 0.0654], ["C", 0.3333, 0.3333, 0.0654], ["C", 0.5, 0.6667, 0.0654], ["C", 0.5, 0.1667, 0.0654], ["C", 0.6667, 0.5, 0.0654], ["C", 0.8333, 0.8333, 0.0654], ["C", 0.6667, 1.0, 0.0654], ["C", 0.8333, 0.3333, 0.0654], ["C", 0.0, 0.6667, 0.0654], ["C", 0.0, 0.1667, 0.0654], ["Si", 0.1667, 0.5, 0.1049], ["Si", 0.3333, 0.8333, 0.1049], ["Si", 0.1667, 1.0, 0.1049], ["Si", 0.3333, 0.3333, 0.1049], ["Si", 0.5, 0.6667, 0.1049], ["Si", 0.5, 0.1667, 0.1049], ["Si", 0.6667, 0.5, 0.1049], ["Si", 0.8333, 0.8333, 0.1049], ["Si", 0.6667, 1.0, 0.1049], ["Si", 0.8333, 0.3333, 0.1049], ["Si", 0.0, 0.6667, 0.1049], ["Si", 0.0, 0.1667, 0.1049], ["C", 0.1667, 0.6667, 0.118], ["C", 0.3333, 0.0, 0.118], ["C", 0.1667, 0.1667, 0.118], ["C", 0.3333, 0.5, 0.118], ["C", 0.5, 0.8333, 0.118], ["C", 0.5, 0.3333, 0.118], ["C", 0.6667, 0.6667, 0.118], ["C", 0.8333, 0.0, 0.118], ["C", 0.6667, 0.1667, 0.118], ["C", 0.8333, 0.5, 0.118], ["C", 0.0, 0.8333, 0.118], ["C", 0.0, 0.3333, 0.118], ["Si", 0.1667, 0.6667, 0.1573], ["Si", 0.3333, 0.0, 0.1573], ["Si", 0.1667, 0.1667, 0.1573], ["Si", 0.3333, 0.5, 0.1573], ["Si", 0.5, 0.8333, 0.1573], ["Si", 0.5, 0.3333, 0.1573], ["Si", 0.6667, 0.6667, 0.1573], ["Si", 0.8333, 0.0, 0.1573], ["Si", 0.6667, 0.1667, 0.1573], ["Si", 0.8333, 0.5, 0.1573], ["Si", 0.0, 0.8333, 0.1573], ["Si", 0.0, 0.3333, 0.1573], ["C", 1.0, 0.5, 0.1703], ["C", 0.1667, 0.8333, 0.1703], ["C", 0.0, 0.0, 0.1703], ["C", 0.1667, 0.3333, 0.1703], ["C", 0.3333, 0.6667, 0.1703], ["C", 0.3333, 0.1667, 0.1703], ["C", 0.5, 0.5, 0.1703], ["C", 0.6667, 0.8333, 0.1703], ["C", 0.5, 1.0, 0.1703], ["C", 0.6667, 0.3333, 0.1703], ["C", 0.8333, 0.6667, 0.1703], ["C", 0.8333, 0.1667, 0.1703], ["Si", 1.0, 0.5, 0.2097], ["Si", 0.1667, 0.8333, 0.2097], ["Si", 0.0, 0.0, 0.2097], ["Si", 0.1667, 0.3333, 0.2097], ["Si", 0.3333, 0.6667, 0.2097], ["Si", 0.3333, 0.1667, 0.2097], ["Si", 0.5, 0.5, 0.2097], ["Si", 0.6667, 0.8333, 0.2097], ["Si", 0.5, 1.0, 0.2097], ["Si", 0.6667, 0.3333, 0.2097], ["Si", 0.8333, 0.6667, 0.2097], ["Si", 0.8333, 0.1667, 0.2097], ["C", 0.1667, 0.6667, 0.2228], ["C", 0.3333, 0.0, 0.2228], ["C", 0.1667, 0.1667, 0.2228], ["C", 0.3333, 0.5, 0.2228], ["C", 0.5, 0.8333, 0.2228], ["C", 0.5, 0.3333, 0.2228], ["C", 0.6667, 0.6667, 0.2228], ["C", 0.8333, 0.0, 0.2228], ["C", 0.6667, 0.1667, 0.2228], ["C", 0.8333, 0.5, 0.2228], ["C", 0.0, 0.8333, 0.2228], ["C", 0.0, 0.3333, 0.2228], ["H", 0.1667, 0.6667, 0.2451], ["H", 0.3333, 0.0, 0.2451], ["H", 0.1667, 0.1667, 0.2451], ["H", 0.3333, 0.5, 0.2451], ["H", 0.5, 0.8333, 0.2451], ["H", 0.5, 0.3333, 0.2451], ["H", 0.6667, 0.6667, 0.2451], ["H", 0.8333, 0.0, 0.2451], ["H", 0.6667, 0.1667, 0.2451], ["H", 0.8333, 0.5, 0.2451], ["H", 0.0, 0.8333, 0.2451], ["H", 0.0, 0.3333, 0.2451], ["O", 0.9592, 0.2393, 0.788], ["O", 0.982, 0.4745, 0.6048], ["Si", 0.8709, 0.2792, 0.8094], ["O", 0.4951, 0.7577, 0.7892], ["O", 0.7974, 0.805, 0.6466], ["Si", 0.7796, 0.8173, 0.7349], ["Si", 0.3708, 0.715, 0.8129], ["O", 0.1195, 0.4686, 0.9296], ["O", 0.3272, 0.9565, 0.6516], ["O", 0.6546, 0.6521, 0.7291], ["Si", 0.0103, 0.0497, 0.9306], ["O", 0.805, 0.3035, 0.6474], ["O", 0.7371, 0.9451, 0.8137], ["O", 0.6346, 0.4616, 0.8806], ["Si", 0.8396, 0.3267, 0.6804], ["Si", 0.8458, 0.8864, 0.8789], ["Ca", 0.1569, 0.1683, 0.6383], ["Si", 0.1205, 0.6133, 0.6868], ["O", 0.8793, 0.2299, 0.9647], ["O", 0.3214, 0.1586, 0.6059], ["O", 0.5111, 0.0049, 0.6035], ["O", 0.3036, 0.6389, 0.9696], ["O", 0.7152, 0.2256, 0.795], ["O", 0.3399, 0.176, 0.9658], ["O", 0.5203, 0.6613, 0.6482], ["O", 0.229, 0.7842, 0.871], ["Si", 0.2737, 0.6093, 0.937], ["O", 0.0112, 0.4401, 0.6829], ["Si", 0.7466, 0.5931, 0.8999], ["O", 0.4495, 0.7905, 0.7302], ["O", 0.0683, 0.6855, 0.7108], ["O", 0.7909, 0.1721, 0.6948], ["Si", 0.916, 0.8256, 0.6237], ["O", 0.085, 0.7404, 0.8214], ["Si", 0.517, 0.4941, 0.736], ["O", 0.9848, 0.9741, 0.6051], ["O", 0.8371, 0.5391, 0.9198], ["O", 0.6934, 0.37, 0.9653], ["O", 0.6654, 0.8411, 0.6058], ["O", 0.4427, 0.2954, 0.9159], ["O", 0.3258, 0.3916, 0.6505], ["Si", 0.119, 0.6868, 0.7446], ["O", 0.5968, 0.4565, 0.6572], ["Si", 0.0334, 0.313, 0.9465], ["Ca", 0.4288, 0.7798, 0.8737], ["Si", 0.8002, 0.0308, 0.6826], ["O", 0.2143, 0.6135, 0.7985], ["O", 0.2769, 0.6258, 0.6907], ["O", 0.1888, 0.8471, 0.9657], ["O", 0.6685, 0.9457, 0.6596], ["O", 0.4314, 0.2444, 0.8143], ["Si", 0.1818, 0.8276, 0.6375], ["O", 0.8548, 0.6833, 0.6045], ["O", 0.7728, 0.9268, 0.71], ["Si", 0.3723, 0.1681, 0.8433], ["Si", 0.485, 0.3102, 0.883], ["O", 0.6789, 0.6697, 0.8053], ["O", 0.3693, 0.0276, 0.925], ["O", 0.5049, 0.4271, 0.7658], ["O", 0.9362, 0.8396, 0.7335], ["Si", 0.591, 0.367, 0.685], ["O", 0.1604, 0.3309, 0.9678], ["O", 0.0074, 0.6237, 0.7703], ["O", 0.8314, 0.6558, 0.9675], ["O", 0.7545, 0.4032, 0.6929], ["Si", 0.558, 0.6415, 0.945], ["Si", 0.0572, 0.6039, 0.8022], ["Ca", 0.4688, 0.4773, 0.8124], ["Si", 0.223, 0.8439, 0.8413], ["O", 0.3556, 0.2951, 0.8622], ["O", 0.1469, 0.3205, 0.6052], ["O", 0.6958, 0.3355, 0.6028], ["O", 0.2539, 0.8476, 0.7513], ["O", 0.0476, 0.8555, 0.6455], ["O", 0.4041, 0.6349, 0.8378], ["O", 0.3301, 0.6638, 0.6049], ["Si", 0.3307, 0.1515, 0.9325], ["O", 0.9443, 0.4533, 0.8166], ["O", 0.5013, 0.5078, 0.9668], ["O", 0.1691, 0.0877, 0.9212], ["O", 0.1832, 0.5769, 0.7408], ["O", 0.8487, 0.1886, 0.84], ["O", 0.4187, 0.6121, 0.9252], ["Si", 0.331, 0.8968, 0.9458], ["O", 0.9769, 0.5187, 0.9671], ["O", 0.3708, 0.9542, 0.7044], ["O", 0.372, 0.8598, 0.8253], ["O", 0.707, 0.9118, 0.8694], ["Ca", 0.004, 0.9174, 0.6919], ["O", 0.5141, 0.4945, 0.6068], ["Si", 0.4857, 0.497, 0.6403], ["O", 0.9905, 0.0045, 0.9635], ["Ca", 0.2077, 0.5066, 0.6348], ["O", 0.9455, 0.9981, 0.8543], ["O", 0.5386, 0.0594, 0.7491], ["O", 0.5079, 0.1957, 0.6756], ["Ca", 0.5353, 0.2332, 0.7761], ["O", 0.473, 0.9612, 0.9661], ["O", 0.5178, 0.3828, 0.7124], ["Si", 0.3506, 0.0487, 0.6813], ["Si", 0.6529, 0.8171, 0.639], ["O", 0.2982, 0.7626, 0.9254], ["O", 0.9561, 0.0825, 0.6698], ["O", 0.6651, 0.6435, 0.9218], ["Si", 0.3297, 0.6244, 0.723], ["O", 0.1745, 0.82, 0.6046], ["O", 0.3763, 0.5069, 0.7275], ["O", 0.8891, 0.9283, 0.9112], ["O", 0.1343, 0.6781, 0.655], ["Ca", 0.7718, 0.108, 0.7612], ["Si", 0.6656, 0.7996, 0.7941], ["Si", 0.8344, 0.5183, 0.9532], ["O", 0.8341, 0.1851, 0.6029], ["Ca", 0.5055, 0.1636, 0.6278], ["O", 0.6314, 0.7901, 0.9641], ["Si", 0.4115, 0.9203, 0.7352], ["Si", 0.836, 0.3272, 0.6147], ["O", 0.24, 0.0052, 0.8414], ["Si", 0.8134, 0.0242, 0.8422], ["O", 0.0009, 0.193, 0.9235], ["O", 0.493, 0.1778, 0.8674], ["O", 0.2261, 0.0858, 0.683], ["O", 0.829, 0.7262, 0.8782], ["O", 0.7403, 0.8737, 0.7637]]}, "definitions": "The barrier for holes is the channel's valence edge less the insulator's, and that for electrons is the insulator's conduction edge less the channel's. By our own rule, the glass's valence edge passes over one filled level for every 20 anions, which in oxides usually puts it 0.2 to 0.7 eV under the highest, and with nitrogen can put it further. Its conduction edge passes over up to as many empty levels that are spread over fewer than ten atoms.", "run_times": ["r²SCAN and HSE06 on the channel's crystal (8 atoms): 8 s on 16 vCPUs (Intel Xeon).", "melt, quench and vibrations of the glass with PET-MAD, 6 runs (112 atoms): 963 to 2,879 s each on 4 vCPUs (AMD EPYC, Intel Xeon).", "r²SCAN relaxation of the glass in the DFT code, 6 runs (112 atoms): 143 to 340 s each on 16 vCPUs (AMD EPYC).", "levels of the glass in the DFT code, once with HSE06 and twice with dielectric-dependent PBE0, 6 runs (112 atoms): 212 to 683 s each on 16 vCPUs (AMD EPYC, Intel Xeon).", "melt and quench of the insulator on the channel with PET-MAD, 10 runs (292 atoms): 801 to 4,091 s each on 16 vCPUs (AMD EPYC, Intel Xeon).", "r²SCAN relaxation of the stack in the DFT code, 10 runs (388 atoms): 167 to 301 s each on 16 vCPUs (AMD EPYC)."]}